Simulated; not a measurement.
{"formula": "CsLiBeI4", "space_group": "P2_1/m", "property": "Bader charges", "method": {"name": "r²SCAN+rVV10, with Bader's analysis of the density", "program": "our DFT code", "known_error": "In our tests on over 100 crystals, our DFT code's and VASP's mean charges of an element differed by 0.01 e in the median, and by about 0.3 e at most, in perchlorates, where our DFT code's match a calculation with all the electrons."}, "notes": ["A Bader charge is not an oxidation state: in a salt it's usually smaller, and in an alloy it also counts how the atoms share the space.", "Our own script averages the atoms' charges, and gives any maximum of the density on a bond between two like atoms of a non-metal or metalloid to those atoms.", "The values leave out spin–orbit coupling.", "The remaining notes are on the crystal's structure and ground state.", "The gap of a halide in r²SCAN+rVV10 is typically 25 to 35% too narrow, by our tests.", "With spin–orbit coupling a gap in r²SCAN+rVV10 is usually too narrow, so it needn't be nearer the real one than the gap without."], "structure": {"cell": {"a": 6.593, "b": 8.118, "c": 10.31, "beta": 109.74}, "sites": [["Cs", "2e", 0.1991, 0.25, 0.4034], ["Li", "2e", 0.1945, 0.25, 0.8505], ["Be", "2e", 0.6558, 0.25, 0.8032], ["I", "2e", 0.8092, 0.25, 0.6146], ["I", "2e", 0.9508, 0.25, 1.0162], ["I", "4f", 0.4328, 0.0066, 0.7773]], "relaxed_in": "r²SCAN+rVV10", "starting_structure": "a calculated one from the Alexandria database"}, "values": {"mean_charges_e": {"Cs": 0.84, "Li": 0.9, "Be": 1.62, "I": -0.84}, "mean_basin_volumes_Å3": {"Cs": 40.7, "Li": 4.3, "Be": 2.7, "I": 53.0}}, "ground_state": {"method": "r²SCAN+rVV10", "program": "our DFT code", "energy_above_hull_meV_per_atom": 22, "magnetic_order": "none"}, "run_times": {"this_property": ["Our DFT code, r²SCAN+rVV10 single point with Bader charges (14 atoms, 72 k-points): 16 s on 16 vCPUs (Intel Xeon)."]}}